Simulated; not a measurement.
{"formula": "Y2Zr2O5S2", "space_group": "I4/mmm", "property": "band gap under pressure", "method": {"name": "r²SCAN, from cells of slightly less and more volume with the shape and atoms relaxed, at 0 K", "program": "dft", "known_error": "In our tests of r²SCAN on nine mostly stiff crystals without moments, the gap's dE/d ln V was on average 1.0 eV from the measured one and its dE/dP 7 meV per GPa, though a soft crystal's error per GPa can be many times that."}, "notes": ["The remaining notes are on the crystal's structure and ground state.", "The gap in r²SCAN is typically 20 to 30% too narrow, by our tests."], "caution": "Some of these results are doubtful; see the notes after them.", "values": {"gap_slope_with_pressure_meV_per_GPa": 2.2, "gap_slope_with_log_volume_eV": -0.31, "least_direct_gap_slope_with_log_volume_eV": -0.31, "hydrostatic_bulk_modulus_GPa": 138}, "structure": {"cell": {"a": 3.922, "c": 23.821}, "sites": [["Y", "4e", 0, 0, 0.3272], ["Zr", "4e", 0, 0, 0.0824], ["O", "2a", 0, 0, 0], ["O", "8g", 0, 0.5, 0.1083], ["S", "4e", 0, 0, 0.2077]], "relaxed_in": "r²SCAN", "starting_structure": "a calculated one from the Alexandria database"}, "ground_state": {"method": "r²SCAN", "program": "dft", "energy_above_hull_meV_per_atom": 36, "band_gap_eV": 2.7, "magnetic_order": "none"}, "notes_on_the_results": {"notes": ["With 2% less and more volume (steps of 0.02 in ln V), and the shape and atoms relaxed, the pressure changes by +2.88 and −2.64 GPa, which is a bulk modulus of 138 GPa. Each 1% of volume changes a by 0.35% and c by 0.31%.", "The r²SCAN gap changes by +4 meV when squeezed and by −8 meV when stretched, so dE/d ln V is −0.31 eV and dE/dP is 2.2 meV per GPa. The two sides differ, so that slope is rough.", "The gap stays direct, so the least direct gap has nearly the same slope.", "A slope of under 1 eV in the volume is within the method's error, so even its sign is unsure."]}, "run_times": {"this_property": ["r²SCAN relaxation in a fixed cell, 5 runs (11 atoms, 200 k-points): from 7 s (2 steps) to 11 s (5 steps) on 16 vCPUs (AMD EPYC), summing to 47 s.", "r²SCAN single point with band energies, 3 runs (11 atoms, 49 k-points, bands at 29 k-points): 8 s each on 4 vCPUs (AMD EPYC), summing to 24 s.", "Together these used 14 vCPU-minutes."]}}